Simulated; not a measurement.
{"formula": "TlAgHg2F8", "space_group": "Pmmm", "property": "band gap", "method": {"name": "HSE06, without phonons or spin–orbit coupling, but for the values that name the coupling", "program": "dft", "known_error": "In our tests on 80 compounds of Cu or Ag, HSE06 missed the measured gap by 0.35 eV on average, and was usually too narrow."}, "notes": ["The change that spin–orbit coupling makes to the gap is from HSE06 made self-consistent with it.", "In our tests on five halides of Tl or Pb, HSE06's gap with the coupling was 0.4 to 1.0 eV narrower than the measured one.", "The remaining notes are on the crystal's structure and ground state.", "r²SCAN puts Cu's and Ag's filled d levels too high, so such a compound's gap is typically 1 to 2 eV too narrow, and can close."], "caution": "Some of these results are doubtful; see the notes after them.", "structure": {"cell": {"a": 3.973, "b": 5.506, "c": 7.795}, "sites": [["Tl", "1a", 0, 0, 0], ["Ag", "1c", 0, 0, 0.5], ["Hg", "2t", 0.5, 0.5, 0.2591], ["F", "2o", 0.5, 0.2362, 0], ["F", "2p", 0.5, 0.2543, 0.5], ["F", "4u", 0, 0.2502, 0.2229]], "relaxed_in": "r²SCAN", "starting_structure": "a calculated one from the Alexandria database"}, "values": {"band_gap_eV": 0.28, "gap_type": "direct", "valence_top_at": "Γ", "conduction_bottom_at": "Γ", "least_direct_gap_eV": 0.28, "band_gap_with_spin_orbit_eV": 0.24, "least_direct_gap_with_spin_orbit_eV": 0.24}, "ground_state": {"method": "r²SCAN", "program": "dft", "energy_above_hull_meV_per_atom": 18, "band_gap_eV": 0.0, "band_gap_with_spin_orbit_eV": 0.0, "magnetic_order": "none"}, "notes_on_the_results": {"notes": ["In so narrow a gap the coupling may have inverted the bands, which this calculation doesn't check."]}, "run_times": {"this_property": ["HSE06 single point with band energies, 5 runs (12 atoms): from 14 s (90 k-points, bands at 7 k-points) to 52 s (90 k-points, bands at 9 k-points) on 16 vCPUs, summing to 2.1 min.", "HSE06 single point, 2 runs (12 atoms): 13 s (90 k-points) and 24 s (108 k-points) on 16 vCPUs.", "HSE06+SOC single point with band energies, 3 runs (12 atoms, 90 k-points): from 65 s (bands at 7 k-points) to 3.1 min (bands at 2 k-points) on 32 vCPUs, summing to 7.0 min.", "Together these used 4.4 vCPU-hours."]}}